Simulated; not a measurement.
{"formula": "CrSnF4", "space_group": "C2/c", "property": "effective masses", "method": {"name": "r²SCAN+U without spin–orbit coupling or phonons, as the bare bands' conductivity masses, averaged over each edge's carriers at 300 K", "program": "The DFT code and BoltzTraP2 26.3.1"}, "notes": ["A carrier's mass is the harmonic mean over directions.", "The distance to the next band is the least at one k-point, among the states within 0.1 eV of the edge.", "Spin–orbit coupling on its heavy atoms can change the masses markedly.", "The moments are held in their order, which a real crystal may have lost at 300 K. Another order, even of nearly the same energy, can halve or double a heavy mass.", "Values are capped at 50 mₑ. A heavier mass is only rough, and the interpolation's noise can make it far too light.", "These masses can depend strongly on the U, and with the same U two codes differed by a quarter in one of our tests. Real carriers in such a crystal may hop as small polarons, which are left out.", "The remaining notes are on the crystal's structure and ground state.", "In our tests on five chlorides and bromides, the gap in r²SCAN with a U was up to 1.5 eV too narrow. We have tested no fluoride, whose gap may be several eV too narrow.", "r²SCAN+U can choose the wrong magnetic order, or give one to a crystal that really has none."], "caution": "Some of these results are doubtful; see the notes after them.", "structure": {"cell": {"a": 14.036, "b": 4.958, "c": 5.358, "beta": 111.41}, "sites": [["Cr", "4c", 0.25, 0.25, 0], ["Sn", "4e", 0, 0.2471, 0.25], ["F", "8f", 0.0855, 0.072, 0.9926], ["F", "8f", 0.1969, 0.4381, 0.6484]], "relaxed_in": "r²SCAN+U (U = 1 eV on Cr)", "starting_structure": "a calculated one from the Alexandria database"}, "values": {"electron_mass_mₑ": 0.74, "electron_masses_by_direction_mₑ": {"at 16° from a": 0.65, "at 16° from the normal to the ab plane": 0.74, "along b": 0.88}, "electron_density_of_states_mass_mₑ": 0.73, "effective_density_of_conduction_states_at_300_K_per_cm3": 1.5e+19, "distance_to_the_next_conduction_band_of_its_spin_eV": 0.1, "hole_mass_mₑ": 15, "hole_masses_by_direction_mₑ": {"along b": 7.4, "along c": 15, "normal to the bc plane": "over 50"}, "hole_density_of_states_mass_mₑ": 11, "effective_density_of_valence_states_at_300_K_per_cm3": 8.6e+20, "distance_to_the_next_valence_band_of_its_spin_eV": 0.0}, "ground_state": {"method": "r²SCAN+U", "program": "dft", "energy_above_hull_meV_per_atom": 81, "magnetic_order": "antiferromagnetic"}, "notes_on_the_results": {"notes": ["Holes: 7.39 mₑ along b, 15.3 along c and 10000 normal to the bc plane, with a harmonic mean of 14.9. Their density-of-states mass, with all bands and valleys, is 10.6 mₑ. At the edge's own wavevector, the next band of its spin lies 0.16 eV lower. Among the states within 0.1 eV of the edge, that vertical distance falls to zero.", "The gap of these bands, 1.71 eV, is well under HSE06's, 2.86, but HSE06 can overstate the gaps of such compounds, so either may be the nearer.", "The magnetic cell is twice as large as the crystal's primitive cell. That folds the bands, so the next band can be the same one, brought from another wavevector.", "The remaining notes are on the crystal's structure and ground state.", "The crystal's relaxation began in space group P-1 with 12 atoms in the primitive cell, and ended within 0.03 Å of the higher symmetry of space group C2/c."], "on_the_method": {"known_error": "We have no test on magnets or on bands as narrow as its holes', whose masses depend strongly on the functional and the U, and whose real carriers often hop as small polarons."}}, "run_times": {"this_property": ["r²SCAN+U single point with band energies, 7 runs (24 atoms, 120 k-points, spin-polarised): from 17 s (bands at 5 k-points) to 92 s (bands at 320 k-points) on 16 vCPUs (AMD EPYC), summing to 6.4 min.", "BoltzTraP2, band interpolation and Boltzmann transport (24 atoms, 12 bands, 402 irreducible k-points): 36 s on 4 vCPUs (AMD EPYC).", "Together these used 1.8 vCPU-hours."]}}